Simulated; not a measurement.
{"formula": "Cs2SnP2Se6", "space_group": "P2_1/c", "property": "relaxed structure and ground state", "method": {"name": "PBE+D3", "program": "dft", "in_general": "The crystal is relaxed with density functional theory in a plane-wave PAW code, using PBE+D3, with spin. That is PBE, a GGA functional, with the D3(BJ) correction for dispersion forces. DFT starts from a learned potential's guess (PET-MAD or PET-OMat) where that lies near the starting structure, and from the starting structure too where the guess goes far. A few collinear magnetic orders are tried wherever a moment survives, and the relaxation keeps the starting symmetry unless such an order lowers it. All this is at 0 K, for perfectly ordered crystals, without zero-point energy, spin–orbit coupling or a Hubbard U."}, "values": {"volume_Å3_per_atom": 32.52, "density_g_per_cm3": 4.27, "formation_energy_eV_per_atom": -0.6, "band_gap_eV": 1.66, "least_direct_gap_eV": 1.68, "magnetic_order": "none"}, "structure": {"cell": {"a": 10.182, "b": 13.086, "c": 10.77, "beta": 94.35}, "sites": [["Cs", "4e", 0.1201, 0.1672, 0.1003], ["Cs", "4e", 0.3487, 0.6554, 0.8479], ["Sn", "4e", 0.2715, 0.0141, 0.7344], ["P", "4e", 0.0269, 0.0398, 0.4118], ["P", "4e", 0.4727, 0.5801, 0.469], ["Se", "4e", 0.0085, 0.579, 0.7644], ["Se", "4e", 0.1264, 0.6588, 0.1203], ["Se", "4e", 0.2238, 0.1033, 0.4444], ["Se", "4e", 0.2544, 0.5803, 0.4718], ["Se", "4e", 0.4289, 0.1885, 0.9022], ["Se", "4e", 0.4674, 0.096, 0.2217]], "relaxed_in": "PBE+D3", "starting_structure": "a measured one from the Crystallography Open Database", "before_relaxation": {"space_group": "P2_1/c", "cell": {"a": 10.23, "b": 12.99, "c": 10.95, "beta": 94.53}, "sites": [["Cs", "4e", 0.114, 0.1658, 0.0978], ["Cs", "4e", 0.3426, 0.6563, 0.8407], ["Sn", "4e", 0.2774, 0.0184, 0.7303], ["P", "4e", 0.022, 0.0396, 0.4123], ["P", "4e", 0.4707, 0.5792, 0.4663], ["Se", "4e", 0.0004, 0.5792, 0.7695], ["Se", "4e", 0.1366, 0.6526, 0.1178], ["Se", "4e", 0.2126, 0.1068, 0.4346], ["Se", "4e", 0.2551, 0.5718, 0.4591], ["Se", "4e", 0.4426, 0.1911, 0.9076], ["Se", "4e", 0.4643, 0.094, 0.217]]}}, "measured": ["Measured at 293 K: a = 10.230 Å, b = 12.990 Å, c = 10.950 Å and β = 94.53° (Haynes et al., Journal of the American Chemical Society, 2017; COD 4131436). The relaxed volume is 1.4% smaller. In the measured cell, the relaxed fractional coordinates put every atom within 0.18 Å of its measured place."], "notes_on_the_results": {"notes": ["Relaxed Cs₂SnP₂Se₆: space group P2_1/c, 44 atoms in the primitive cell, 32.52 Å³ per atom, 4.27 g/cm³", "Neighbours: Cs1 has 11 Se at 3.64 to 4.21 Å [1 more Se at 4.74 Å]. Cs2 has 10 Se at 3.65 to 4.21 Å and 1 P at 3.88 Å [1 more P at 4.25 Å]. Sn has 6 Se at 2.86 to 3.34 Å [SnSe₆ octahedron, uneven bonds, angles 77 to 112°]. P1 has 3 Se (1 at 2.17, 1 at 2.21 and 1 at 2.22 Å) and 1 P at 2.27 Å. P2 has 3 Se (1 at 2.17, 1 at 2.20 and 1 at 2.23 Å), 1 P at 2.26 Å and 1 Cs at 3.88 Å. Se1, Se2 and Se4 have 1 P at 2.21 to 2.23 Å, 1 Sn at 2.86 to 2.98 Å (P–Se–Sn 80 to 82°) and 4 Cs at 3.65 to 4.21 Å. Se3, Se5 and Se6 have 1 P at 2.17 to 2.20 Å, 1 Sn at 3.03 to 3.34 Å and 3 Cs at 3.64 to 3.95 Å. The shortest Sn–P distance is 3.36 Å.", "Formation energy: −0.600 eV per atom, from bcc Cs (space group Im-3m), white Sn (space group I4_1/amd; PBE+D3 puts this form 49 meV per atom lower than grey Sn), black P (space group Cmce; measured enthalpies usually start from red P or else from white P, which lies higher) and trigonal Se (space group P3_121).", "Magnetism: no moments survive from a start with parallel spins.", "Band gap (PBE+D3): 1.66 eV, indirect, from a point near k = (0.31, 0, −0.27) to Γ. At their nearest, the two edges' k-points lie 0.24 Å⁻¹ apart. The least direct gap is 1.68 eV, at Γ. Here k is in the reciprocal axes of the conventional cell."]}, "run_times": {"this_calculation": ["The learned potential PET-MAD, first guess at the structure, which DFT may not use (44 atoms): 12 s on 4 vCPUs (AMD EPYC).", "PBE+D3 single point, 2 runs (44 atoms): 29 s (8 k-points, spin-polarised) and 67 s (36 k-points) on 16 vCPUs (Intel Xeon).", "PBE+D3 relaxation (44 atoms, 8 k-points, 9 steps): 39 s on 16 vCPUs (AMD EPYC).", "PBE+D3 single point with band energies, 2 runs (44 atoms, 8 k-points): 26 s (bands at 15 k-points) and 85 s (bands at 40 k-points) on 16 vCPUs.", "s-dftd3, D3 dispersion energies at several volumes (44 atoms): 1 s on 4 vCPUs (AMD EPYC).", "Together these used 66 vCPU-minutes."]}}